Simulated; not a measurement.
{"formula": "LaPtSb", "space_group": "F-43m", "property": "spin–orbit splittings at the band edges", "method": {"name": "r²SCAN with spin–orbit coupling", "program": "dft", "known_error": "In our tests on 11 semiconductors with no atom heavier than tellurium, r²SCAN's split-off energies were typically 5% under the measured ones (in Carrier and Wei, arXiv:cond-mat/0403409), while its gaps are usually too narrow, and its spin splittings have had only one test against measurement (Sakano et al., arXiv:1205.3005)."}, "notes": ["The bands, and so the gap, were made self-consistent with spin–orbit coupling, with no atom moved.", "Coordinates of k are in the reciprocal axes of the conventional cell.", "The remaining notes are on the crystal's structure and ground state.", "The ground state's two gaps alone don't show whether spin–orbit coupling has inverted the bands.", "Without spin–orbit coupling, a narrow gap in r²SCAN+rVV10 of a compound of Sb, Te, Hg or Tl can be too wide as well as too narrow.", "With spin–orbit coupling a gap in r²SCAN+rVV10 is usually too narrow, unless the bands are inverted, so it needn't be nearer the real one than the gap without."], "caution": "Some of these results are doubtful; see the notes after them.", "structure": {"cell": {"a": 6.809}, "sites": [["La", "4a", 0, 0, 0], ["Pt", "4c", 0.25, 0.25, 0.25], ["Sb", "4b", 0.5, 0.5, 0.5]], "relaxed_in": "r²SCAN+rVV10", "starting_structure": "a calculated one from the Alexandria database"}, "values": {"r²SCAN_gap_without_the_coupling_eV": 0.4, "r²SCAN_gap_with_the_coupling_eV": 0.21, "valence_top_at": "near k = (0.01, 0.01, 0.01)", "conduction_bottom_at": "Γ", "valence_split_off_energy_eV": 0.62, "valence_spin_splitting_meV": 8, "conduction_spin_splitting_meV": 0, "conduction_spin_splitting_coefficient_α_eV_Å": "under 0.05"}, "ground_state": {"method": "r²SCAN+rVV10", "program": "dft", "energy_above_hull_meV_per_atom": 55, "magnetic_order": "none"}, "notes_on_the_results": {"notes": ["In so narrow a gap the coupling may have inverted the bands, which this calculation doesn't check.", "Without the coupling, the valence edge at Γ is a threefold level. With it, the edge there is fourfold, counting spins, and a twofold level lies 615 meV lower, which is the split-off energy.", "Without the coupling, the conduction edge isn't a threefold level that lies clear of the other bands, so it gets no split-off energy.", "Spins at the valence edge: the band's two branches lie 7.8 meV apart. The edge lies 0.017 Å⁻¹ from Γ, where time reversal makes them meet, and 1.4 meV higher than the band there. At Γ the level is fourfold, or nearly, so no one linear coefficient describes it. In the directions that were tried, a step of 0.004 Å⁻¹ parts the two levels nearest the gap as an α of up to 0.22 eV Å would, which doesn't count.", "Spins at the conduction edge: the band's two branches lie within 1 meV of each other. Near Γ they have no splitting that is linear in k, or one with a coefficient under 0.05 eV Å.", "The remaining notes are on the crystal's structure and ground state.", "The crystal lies 55 meV per atom above another structure of this formula, one built by analogy with a form of PrPtSb, in space group P6_3mc."]}, "run_times": {"this_property": ["r²SCAN single point, 2 runs (3 atoms): 3 s (5×5×5 k-mesh) and 4 s (8×8×8 k-mesh) on 4 vCPUs (AMD EPYC).", "r²SCAN single point with band energies, 3 runs (3 atoms, 7×7×7 k-mesh): from 4 s (bands at 2 k-points) to 6 s (bands at 68 k-points) on 4 vCPUs (AMD EPYC), summing to 14 s.", "r²SCAN+SOC single point with band energies (3 atoms, 6×6×6 k-mesh, with a search for the band edges over many further k-points): 9 s on 4 vCPUs (AMD EPYC).", "Together these used 2.0 vCPU-minutes."]}}